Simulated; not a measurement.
{"material": "Zr(0001) on Sr-ended SrHfO₃(010) (orthorhombic perovskite structure)", "family": "metal films on oxides and halides", "design": {"metal": "Zr(0001)", "substrate": "SrHfO3(010):Sr"}, "interface": "Zr(0001) on Sr-ended SrHfO₃(010) (orthorhombic perovskite structure)", "metal_structure": "hcp", "model": "A clean film on a clean face, at 0 K. It is strained to a common cell with at least six of its atoms to a layer, and never to a smaller one or a multiple of that, even where the two lattices match, so it usually meets the face at many different sites. The work of adhesion is the work to part them, or twice the metal's surface energy if that is less. The contact angle follows from it by the Young–Dupré equation.", "method": "r²SCAN+rVV10 with PAW at 450 eV, in the DFT code. The learned potential PET-MAD searched for the face's reconstruction and the film's placing, and DFT relaxed the lowest that it found, with the ceramic's lower half held and the film's outer layers rigid. There is no dipole correction. Each material's crystal and surface energy, and an insulator's band edges, were calculated once beforehand, and aren't among this design's timed runs.", "check_against_measurements": {"summary": "The work of adhesion was compared with published wetting, mostly read at second hand (Harding 1970, Ogino 1973, Li 1992, Gladkikh 2015, and others). Nearly all is of liquid drops, whose works were divided by 0.78, the median ratio of the liquids' measured tensions to the calculated surface energies. On 46 pairs, changes were 0.73 J/m² off, against 0.84 for predicting none, but changes of substrate alone were no better than predicting none, and Fe, Co and Ni on silica came out about 1 J/m² too low. So the least change is supported only for a change of metal. A single contact angle, fitted to all pairs, does better, at 0.60. Pairs that reacted in the laboratory were left out, though some are allowed here, such as Ti on MgO. The angle was not scored, and the height and the barrier are unchecked. Three pairs that were found later, on Y₂O₃ and BaTiO₃, were missed by 0.4 to 0.6 J/m², and leave those figures nearly as they are. Only 16 of the listed crystals were compared, so the rest are unchecked, as are films of Sb, Bi and compounds.", "properties": {"work of adhesion": {"bar": "missed, with an error in a change of 0.73 J/m² where at most 0.45 was allowed, and 73% of signs right where 80% were needed", "least_change_taken_as_resolved": "0.8 J/m²"}}, "failed": {"a work of adhesion's change between two substrates": "an error in a change of 0.68 J/m², against a bar of 0.45 and 0.60 for predicting no change"}}, "warnings": ["This face's ending names its highest atoms, or an ionic crystal's highest cation, which needn't make up its whole outer plane."], "caution": "Some of these results are doubtful; see the notes after them.", "work_of_adhesion_J_per_m2": 1.59, "work_to_part_J_per_m2": 1.59, "work_to_part_before_sides_relax_J_per_m2": 2.55, "work_to_part_by_PET_MAD_J_per_m2": 1.38, "given_back_as_sides_relax_J_per_m2": {"film": 0.8, "ceramic": 0.16}, "contact_angle_degrees": 101, "metal_surface_energy_J_per_m2": 1.95, "ceramic_surface_energy_mean_of_both_faces_J_per_m2": 1.52, "first_layer_above_highest_ceramic_atom_angstrom": 2.54, "first_layer_to_nearest_ceramic_atom": {"Zr–Sr": {"least_angstrom": 3.29, "mean_angstrom": 3.4, "film_atoms": 15, "film_atoms_near_the_least": 15, "near_means_within_angstrom": 0.35}, "Zr–O": {"least_angstrom": 2.09, "mean_angstrom": 3.06, "film_atoms": 15, "film_atoms_near_the_least": 8, "near_means_within_angstrom": 0.35}, "Zr–Hf": {"least_angstrom": 4.15, "mean_angstrom": 4.91, "film_atoms": 15, "film_atoms_near_the_least": 8, "near_means_within_angstrom": 0.35}}, "in_the_top_angstrom_of_a_cell_of_the_bare_face": "2 O and 2 Sr", "area_angstrom2": 133.1, "film_principal_strains": [0.0091, -0.0293], "angle_as_laid_between_film_shortest_in_plane_bond_and_face_shortest_repeat_degrees": 14.0, "k_mesh": [2, 2, 1], "electron_barrier_with_HSE06_edges_eV": 1.18, "ceramic_HSE06_gap_on_its_mesh_eV": 5.88, "barrier_range_over_the_middle_atoms_eV": 0.58, "barrier_definition": "The bulk's HSE06 conduction edge, lined up on the electrostatic potential at the slab's middle atoms, less the slab's r²SCAN+rVV10 Fermi level. The range is the span of those atoms' line-ups. That span is between single sites of a thin, relaxed slab, and isn't the mean's error. In 173 test designs the innermost atoms alone moved the mean by at most about 0.25 eV.", "bulk_HSE06_and_r2SCAN_edges_seconds_on_16_CPUs": 79, "crystals": ["SrHfO₃ is indexed in Pnma, with a = 5.781 Å, b = 8.139 Å, c = 5.754 Å, as DFT relaxed it. It started from the Materials Project's entry mp-3378, which PET-MAD relaxed first."], "structure_relaxed_by_PET_MAD": {"cell_angstrom": [[11.507, 0.0, 0.0], [0.0, 11.562, 0.0], [0.0, 0.0, 27.999]], "elements": ["Sr", "Sr", "Sr", "Sr", "Sr", "Sr", "Sr", "Sr", "O", "O", "O", "O", "O", "O", "O", "O", "O", "O", "O", "O", "O", "O", "O", "O", "Hf", "Hf", "Hf", "Hf", "Hf", "Hf", "Hf", "Hf", "O", "O", "O", "O", "O", "O", "O", "O", "Sr", "Sr", "Sr", "Sr", "Sr", "Sr", "Sr", "Sr", "O", "O", "O", "O", "O", "O", "O", "O", "O", "O", "O", "O", "O", "O", "O", "O", "Hf", "Hf", "Hf", "Hf", "Hf", "Hf", "Hf", "Hf", "O", "O", "O", "O", "O", "O", "O", "O", "Zr", "Zr", "Zr", "Zr", "Zr", "Zr", "Zr", "Zr", "Zr", "Zr", "Zr", "Zr", "Zr", "Zr", "Zr", "Zr", "Zr", "Zr", "Zr", "Zr", "Zr", "Zr", "Zr", "Zr", "Zr", "Zr", "Zr", "Zr", "Zr", "Zr", "Zr", "Zr", "Zr", "Zr", "Zr", "Zr", "Zr", "Zr", "Zr", "Zr", "Zr", "Zr", "Zr", "Zr", "Zr", "Zr", "Zr", "Zr", "Zr", "Zr", "Zr", "Zr", "Zr", "Zr", "Zr", "Zr", "Zr", "Zr", "Zr", "Zr"], "positions_angstrom": [[11.592, 5.953, 11.691], [11.516, 0.113, 11.675], [5.826, 5.862, 11.632], [5.717, 0.093, 11.666], [2.897, 8.768, 11.65], [2.776, 3.007, 11.654], [8.717, 8.656, 11.617], [8.609, 2.907, 11.629], [5.485, 8.664, 11.862], [5.332, 2.848, 11.84], [11.323, 8.79, 11.88], [11.184, 2.777, 11.914], [3.059, 11.501, 11.895], [3.238, 5.745, 11.839], [8.926, 11.389, 11.884], [9.015, 5.61, 11.844], [1.579, 7.362, 10.036], [1.553, 1.573, 10.027], [7.314, 7.304, 10.053], [7.277, 1.516, 10.069], [1.278, 10.282, 9.983], [1.294, 4.467, 10.071], [7.065, 10.215, 10.026], [7.084, 4.409, 10.043], [2.856, -0.004, 9.771], [2.884, 5.774, 9.77], [8.606, -0.042, 9.775], [8.644, 5.736, 9.782], [0.028, 8.688, 9.767], [-0.006, 2.885, 9.786], [5.77, 8.656, 9.777], [5.734, 2.87, 9.778], [4.463, 7.073, 9.535], [4.446, 1.279, 9.531], [10.208, 7.093, 9.63], [10.19, 1.29, 9.6], [4.166, 9.963, 9.582], [4.165, 4.183, 9.504], [9.918, 9.952, 9.516], [9.929, 4.165, 9.481], [2.909, 8.519, 7.725], [2.909, 2.738, 7.725], [8.663, 8.519, 7.725], [8.663, 2.738, 7.725], [5.721, 11.41, 7.725], [5.721, 5.629, 7.725], [11.475, 11.41, 7.725], [11.475, 5.629, 7.725], [2.471, 5.868, 7.725], [2.471, 0.087, 7.725], [8.225, 5.868, 7.725], [8.225, 0.087, 7.725], [0.405, 8.758, 7.725], [0.405, 2.977, 7.725], [6.159, 8.758, 7.725], [6.159, 2.977, 7.725], [4.238, 10.039, 6.043], [4.238, 4.258, 6.043], [9.992, 10.039, 6.043], [9.992, 4.258, 6.043], [4.392, 7.149, 6.042], [4.392, 1.368, 6.042], [10.146, 7.149, 6.042], [10.146, 1.368, 6.042], [0.056, 8.648, 5.801], [0.056, 2.867, 5.801], [5.81, 8.648, 5.801], [5.81, 2.867, 5.801], [2.821, 11.539, 5.801], [2.821, 5.758, 5.801], [8.574, 11.539, 5.801], [8.574, 5.758, 5.801], [1.328, 10.22, 5.5], [1.328, 4.439, 5.5], [7.082, 10.22, 5.5], [7.082, 4.439, 5.5], [1.549, 7.33, 5.503], [1.549, 1.549, 5.503], [7.303, 7.33, 5.503], [7.303, 1.549, 5.503], [2.382, 3.028, 15.02], [3.344, 5.789, 13.938], [2.847, 8.62, 15.073], [2.952, -0.01, 13.996], [6.322, 5.771, 15.008], [5.651, 8.741, 13.936], [5.828, 11.611, 15.097], [5.266, 2.956, 13.942], [9.087, 5.459, 13.958], [8.605, 8.27, 14.987], [8.751, 11.249, 13.945], [8.0, 2.552, 14.991], [0.516, 6.092, 15.074], [11.428, 9.015, 13.978], [11.057, 2.962, 14.051], [0.753, 2.188, 17.321], [3.117, 4.782, 17.122], [2.082, 7.589, 17.512], [1.425, 10.743, 16.973], [6.042, 3.772, 17.218], [5.18, 7.112, 17.273], [4.4, 10.049, 17.288], [3.784, 1.509, 17.224], [9.255, 3.084, 17.41], [8.384, 6.128, 17.249], [7.424, 9.378, 17.297], [7.001, 0.849, 17.482], [11.431, 5.196, 17.53], [10.682, 8.405, 17.183], [9.88, 11.483, 17.135], [1.234, 3.996, 19.93], [3.536, 6.308, 19.93], [2.768, 9.392, 19.93], [2.001, 0.913, 19.93], [6.604, 5.538, 19.93], [5.837, 8.621, 19.93], [5.07, 11.704, 19.93], [4.303, 3.225, 19.93], [9.673, 4.767, 19.93], [8.906, 7.85, 19.93], [8.139, 10.933, 19.93], [7.372, 2.454, 19.93], [0.467, 7.079, 19.93], [11.207, 10.162, 19.93], [10.44, 1.684, 19.93], [0.723, 2.197, 22.499], [3.024, 4.51, 22.499], [2.257, 7.593, 22.499], [1.49, 10.676, 22.499], [6.093, 3.739, 22.499], [5.326, 6.822, 22.499], [4.559, 9.905, 22.499], [3.791, 1.427, 22.499], [9.162, 2.968, 22.499], [8.394, 6.051, 22.499], [7.627, 9.135, 22.499], [6.86, 0.656, 22.499], [11.463, 5.281, 22.499], [10.696, 8.364, 22.499], [9.929, 11.447, 22.499]]}, "structure_relaxed_by_DFT": {"cell_angstrom": [[11.507, 0.0, 0.0], [0.0, 11.562, 0.0], [0.0, 0.0, 27.999]], "elements": ["Sr", "Sr", "Sr", "Sr", "Sr", "Sr", "Sr", "Sr", "O", "O", "O", "O", "O", "O", "O", "O", "O", "O", "O", "O", "O", "O", "O", "O", "Hf", "Hf", "Hf", "Hf", "Hf", "Hf", "Hf", "Hf", "O", "O", "O", "O", "O", "O", "O", "O", "Sr", "Sr", "Sr", "Sr", "Sr", "Sr", "Sr", "Sr", "O", "O", "O", "O", "O", "O", "O", "O", "O", "O", "O", "O", "O", "O", "O", "O", "Hf", "Hf", "Hf", "Hf", "Hf", "Hf", "Hf", "Hf", "O", "O", "O", "O", "O", "O", "O", "O", "Zr", "Zr", "Zr", "Zr", "Zr", "Zr", "Zr", "Zr", "Zr", "Zr", "Zr", "Zr", "Zr", "Zr", "Zr", "Zr", "Zr", "Zr", "Zr", "Zr", "Zr", "Zr", "Zr", "Zr", "Zr", "Zr", "Zr", "Zr", "Zr", "Zr", "Zr", "Zr", "Zr", "Zr", "Zr", "Zr", "Zr", "Zr", "Zr", "Zr", "Zr", "Zr", "Zr", "Zr", "Zr", "Zr", "Zr", "Zr", "Zr", "Zr", "Zr", "Zr", "Zr", "Zr", "Zr", "Zr", "Zr", "Zr", "Zr", "Zr"], "positions_angstrom": [[11.589, 5.957, 11.682], [11.589, 0.182, 11.711], [5.833, 5.89, 11.616], [5.726, 0.07, 11.653], [2.929, 8.745, 11.622], [2.791, 3.013, 11.625], [8.693, 8.681, 11.62], [8.616, 2.927, 11.614], [5.477, 8.652, 11.84], [5.325, 2.848, 11.81], [11.28, 8.834, 11.851], [11.173, 2.847, 11.884], [3.084, 11.447, 11.856], [3.274, 5.692, 11.824], [8.999, 11.394, 11.864], [9.044, 5.577, 11.828], [1.583, 7.368, 10.025], [1.562, 1.584, 10.011], [7.331, 7.316, 10.023], [7.292, 1.525, 10.043], [1.263, 10.304, 9.954], [1.289, 4.486, 10.038], [7.069, 10.23, 10.016], [7.078, 4.426, 10.022], [2.865, -0.008, 9.774], [2.892, 5.772, 9.777], [8.634, -0.036, 9.79], [8.658, 5.74, 9.795], [0.021, 8.704, 9.777], [-0.007, 2.9, 9.795], [5.777, 8.663, 9.789], [5.741, 2.874, 9.78], [4.461, 7.082, 9.527], [4.445, 1.285, 9.516], [10.222, 7.086, 9.611], [10.204, 1.293, 9.582], [4.172, 9.963, 9.54], [4.169, 4.184, 9.472], [9.905, 9.94, 9.468], [9.928, 4.164, 9.443], [2.909, 8.519, 7.725], [2.909, 2.738, 7.725], [8.663, 8.519, 7.725], [8.663, 2.738, 7.725], [5.721, 11.41, 7.725], [5.721, 5.629, 7.725], [11.475, 11.41, 7.725], [11.475, 5.629, 7.725], [2.471, 5.868, 7.725], [2.471, 0.087, 7.725], [8.225, 5.868, 7.725], [8.225, 0.087, 7.725], [0.405, 8.758, 7.725], [0.405, 2.977, 7.725], [6.159, 8.758, 7.725], [6.159, 2.977, 7.725], [4.238, 10.039, 6.043], [4.238, 4.258, 6.043], [9.992, 10.039, 6.043], [9.992, 4.258, 6.043], [4.392, 7.149, 6.042], [4.392, 1.368, 6.042], [10.146, 7.149, 6.042], [10.146, 1.368, 6.042], [0.056, 8.648, 5.801], [0.056, 2.867, 5.801], [5.81, 8.648, 5.801], [5.81, 2.867, 5.801], [2.821, 11.539, 5.801], [2.821, 5.758, 5.801], [8.574, 11.539, 5.801], [8.574, 5.758, 5.801], [1.328, 10.22, 5.5], [1.328, 4.439, 5.5], [7.082, 10.22, 5.5], [7.082, 4.439, 5.5], [1.549, 7.33, 5.503], [1.549, 1.549, 5.503], [7.303, 7.33, 5.503], [7.303, 1.549, 5.503], [2.346, 2.909, 14.936], [3.409, 5.665, 13.945], [2.766, 8.56, 14.967], [3.054, -0.116, 13.987], [6.408, 5.712, 14.901], [5.602, 8.763, 13.98], [5.917, 11.636, 15.049], [5.25, 2.982, 13.904], [9.152, 5.425, 13.984], [8.576, 8.267, 14.879], [8.901, 11.268, 13.949], [8.016, 2.547, 14.91], [0.553, 6.202, 14.988], [11.377, 9.104, 13.93], [11.042, 3.075, 14.055], [0.656, 2.252, 17.236], [2.99, 4.762, 17.049], [1.991, 7.648, 17.407], [1.345, 10.84, 16.786], [5.88, 3.771, 17.039], [5.09, 7.142, 17.139], [4.287, 10.058, 17.129], [3.675, 1.496, 17.187], [9.1, 3.14, 17.328], [8.277, 6.177, 17.185], [7.341, 9.397, 17.203], [6.936, 0.903, 17.385], [11.323, 5.194, 17.308], [10.563, 8.486, 17.065], [9.797, 11.496, 17.104], [1.173, 4.026, 19.808], [3.475, 6.338, 19.808], [2.708, 9.422, 19.808], [1.94, 0.943, 19.808], [6.543, 5.568, 19.808], [5.776, 8.651, 19.808], [5.009, 11.734, 19.808], [4.242, 3.255, 19.808], [9.612, 4.797, 19.808], [8.845, 7.88, 19.808], [8.078, 10.963, 19.808], [7.31, 2.484, 19.808], [0.406, 7.109, 19.808], [11.146, 10.192, 19.808], [10.379, 1.713, 19.808], [0.662, 2.227, 22.377], [2.963, 4.54, 22.377], [2.196, 7.623, 22.377], [1.429, 10.706, 22.377], [6.032, 3.769, 22.377], [5.265, 6.852, 22.377], [4.498, 9.935, 22.377], [3.73, 1.456, 22.377], [9.101, 2.998, 22.377], [8.333, 6.081, 22.377], [7.566, 9.164, 22.377], [6.799, 0.686, 22.377], [11.402, 5.31, 22.377], [10.635, 8.394, 22.377], [9.868, 11.477, 22.377]]}, "notes_on_the_results": {"warnings": ["The first layer's atoms have moved sideways against one another by 0.9 Å in rms, so that layer has turned or rearranged under the rest of the film, and the results are for that structure. In PET-MAD this placing takes 1.38 J/m² to part, against a median of 1.28 for all 16."]}, "run_times": ["search of a film's placings with PET-MAD (140 atoms): 171 s on 16 vCPUs (AMD EPYC).", "r²SCAN+rVV10 relaxation of a slab, 6 runs (60 to 140 atoms): 53 to 1,401 s each on 16 vCPUs (AMD EPYC, Intel Xeon).", "r²SCAN+rVV10 levels of a slab (140 atoms): 87 s on 16 vCPUs (Intel Xeon)."]}